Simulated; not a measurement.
{"formula": "Na3Cd3ReO8", "space_group": "R-3m", "property": "band gap", "method": {"name": "HSE06, without phonons or spin–orbit coupling, but for the values that name the coupling", "program": "dft", "known_error": "In our tests on 25 oxides of early transition metals to which it gave 2 to 4 eV, HSE06 missed the measured gap, mostly an edge of absorption, by 0.4 eV on average, and was usually too wide."}, "notes": ["The change that spin–orbit coupling makes to the gap is from HSE06 made self-consistent with it.", "Coordinates of k are in the reciprocal axes of the conventional cell."], "structure": {"cell": {"a": 6.673, "c": 16.005}, "sites": [["Na", "9d", 0.5, 0, 0.5], ["Cd", "9e", 0.5, 0, 0], ["Re", "3a", 0, 0, 0], ["O", "6c", 0, 0, 0.267], ["O", "18h", 0.1333, 0.8667, 0.0682]], "relaxed_in": "r²SCAN", "starting_structure": "a calculated one from the Alexandria database"}, "values": {"band_gap_eV": 2.84, "gap_type": "indirect", "valence_top_at": "zone-boundary point k = (0.5, 0, 0.5)", "conduction_bottom_at": "zone-boundary point k = (0, 0.5, 1)", "least_direct_gap_eV": 2.91, "least_direct_gap_at": "zone-boundary point k = (0, 0.5, 1)", "band_gap_with_spin_orbit_eV": 2.78, "least_direct_gap_with_spin_orbit_eV": 2.85}, "ground_state": {"method": "r²SCAN", "program": "dft", "energy_above_hull_meV_per_atom": 63, "band_gap_eV": 2.01, "band_gap_with_spin_orbit_eV": 1.96, "magnetic_order": "none"}, "run_times": {"this_property": ["HSE06 single point with band energies, 2 runs (15 atoms): 16 s (16 k-points, bands at 1 k-point) and 33 s (50 k-points, bands at 3 k-points) on 16 vCPUs (Intel Xeon).", "HSE06+SOC single point with band energies (15 atoms, 16 k-points, bands at 1 k-point): 79 s on 16 vCPUs (Intel Xeon).", "Together these used 34 vCPU-minutes."]}}